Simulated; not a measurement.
{"formula": "As2Se3", "space_group": "P-1", "property": "dielectric response", "method": {"name": "r²SCAN perturbation theory for the field, and r²SCAN+rVV10 finite displacements for the vibrations, at 0 K", "program": "dft", "known_error": "In our tests against measurements, in r²SCAN, electronic permittivities of main-group and closed-shell compounds were typically 4% too high (65 crystals), and static ones under 20 were 4% off (85, mostly measured at room temperature)."}, "notes": ["In our tests on crystals that have gaps under 1.5 eV and no Pb or Bi, the electronic permittivity was up to 40% off.", "The indices and the reflectance, at normal incidence, hold well below the gap and above the vibrations, and the polarisability is by Clausius and Mossotti's relation. A single permittivity is a mean over directions, and the single index and the reflectance follow from the mean electronic permittivity. The principal indices are listed lowest first, and the birefringence is their spread.", "Tensors have x along a and y in the plane of a and b, and a Born tensor is that of the atom at its site's listed position, with a row for each direction of the field. An element's sites are numbered in the structure's order.", "The listed frequencies are harmonic, at Γ and transverse, with each degenerate set given once. Stability away from Γ wasn't calculated.", "The remaining notes are on the crystal's structure and ground state.", "The gap in r²SCAN+rVV10 is typically 20 to 30% too narrow, by our tests."], "caution": "Some of these results are doubtful; see the notes after them.", "structure": {"cell": {"a": 6.063, "b": 9.103, "c": 10.547, "alpha": 102.12, "beta": 102.63, "gamma": 89.73}, "sites": [["As", "2i", 0.0573, 0.1292, 0.1643], ["As", "2i", 0.1786, 0.8173, 0.3373], ["As", "2i", 0.3925, 0.6878, 0.6667], ["As", "2i", 0.3942, 0.3701, 0.8275], ["Se", "2i", 0.0545, 0.2848, 0.8804], ["Se", "2i", 0.0854, 0.0779, 0.3829], ["Se", "2i", 0.2316, 0.3792, 0.2438], ["Se", "2i", 0.2604, 0.4275, 0.6104], ["Se", "2i", 0.3219, 0.7824, 0.8853], ["Se", "2i", 0.4955, 0.881, 0.2551]], "relaxed_in": "r²SCAN+rVV10", "starting_structure": "a guess, made by putting other elements into another crystal's structure, and relaxing or resizing it with learned potentials"}, "values": {"static_permittivity": 9.06, "electronic_permittivity": 7.61, "ionic_permittivity": 1.45, "refractive_index": 2.76, "principal_refractive_indices": [2.551, 2.803, 2.911], "birefringence": 0.36, "reflectance_below_the_gap": 0.219, "electronic_polarisability_Å3_per_formula_unit": 22.8, "static_permittivity_tensor": [[10.1, 0.1, -0.32], [0.1, 9.81, -0.34], [-0.32, -0.34, 7.24]], "electronic_permittivity_tensor": [[8.43, 0.07, -0.23], [0.07, 7.85, -0.19], [-0.23, -0.19, 6.56]], "born_charges_e": [{"site": "As1", "mean": 1.8, "tensor": [[1.81, 0.7, 0.72], [-0.39, 2.32, -0.78], [0.04, -0.35, 1.28]]}, {"site": "As2", "mean": 1.53, "tensor": [[1.9, 0.23, 0.38], [-0.28, 1.73, 0.79], [-0.07, 0.24, 0.95]]}, {"site": "As3", "mean": 1.52, "tensor": [[1.91, -0.32, -0.57], [0.26, 1.75, 0.82], [-0.23, 0.21, 0.89]]}, {"site": "As4", "mean": 1.75, "tensor": [[1.88, -0.57, -0.77], [0.37, 2.36, -0.75], [0.01, -0.3, 1.01]]}, {"site": "Se1", "mean": -1.15, "tensor": [[-1.79, -0.39, -0.26], [-0.56, -1.08, -0.4], [-0.01, 0.05, -0.58]]}, {"site": "Se2", "mean": -1.16, "tensor": [[-0.67, 0.18, -0.06], [0.37, -1.88, 0.66], [0.27, -0.03, -0.94]]}, {"site": "Se3", "mean": -1.13, "tensor": [[-1.3, -0.3, -0.6], [-0.21, -1.24, -0.29], [-0.02, -0.01, -0.86]]}, {"site": "Se4", "mean": -1.02, "tensor": [[-0.72, -0.11, 0.21], [-0.27, -1.78, 0.74], [-0.13, 0.13, -0.56]]}, {"site": "Se5", "mean": -1.1, "tensor": [[-1.73, 0.31, 0.3], [0.53, -1.01, -0.45], [0.09, 0, -0.56]]}, {"site": "Se6", "mean": -1.04, "tensor": [[-1.28, 0.26, 0.64], [0.18, -1.18, -0.34], [0.05, 0.05, -0.64]]}], "infrared_active_frequencies_cm-1": [45, 49, 52, 54, 59, 72, 80, 89, 92, 97, 107, 119, 127, 137, 139, 220, 221, 226, 233, 237, 244, 246, 251, 258, 259, 272, 277], "permittivity_that_each_adds": [0.05, 0.04, 0.01, 0.01, 0.07, 0.04, 0.08, 0.07, 0.0, 0.02, 0.03, 0.01, 0.0, 0.0, 0.04, 0.36, 0.44, 0.01, 0.0, 0.06, 0.0, 0.0, 0.01, 0.0, 0.08, 0.03, 0.0], "other_optical_frequencies_cm-1": [14, 27, 29, 44, 48, 52, 56, 62, 77, 83, 87, 98, 99, 108, 117, 129, 138, 140, 221, 223, 224, 231, 234, 245, 249, 252, 259, 265, 272, 276], "highest_polar_longitudinal_frequency_cm-1": 277}, "measured": ["Measured on As2Se3 (phase not stated): electronic permittivity 8.8 (along c, 300 K).", "Measured on As2Se3 (phase not stated): electronic permittivity 10.5 (along a, 300 K).", "Measured on As2Se3 (amorphous): refractive index 2.9 (at 1060 nm, 298 K).", "Measured on As2Se3 (amorphous): refractive index 2.8014 (at 3000 nm, 298 K).", "Measured on As2Se3 (amorphous): refractive index 2.83 (at 1550 nm, annealed glass).", "Measured on As2Se3 (amorphous): static permittivity 9.", "Measured on As2Se3 (amorphous): static permittivity 10.2."], "ground_state": {"method": "r²SCAN+rVV10", "program": "dft", "energy_above_hull_meV_per_atom": 21, "magnetic_order": "none"}, "notes_on_the_results": {"notes": ["Light that passes straight through the layers has indices of 2.799 and 2.904, which differ by 0.105.", "For a field straight across the layers the static permittivity is 7.24. Of the 1.45 that the ions add to the mean permittivity, 0.44 comes from the vibration at 221 cm⁻¹ (kinetic energy 52% As and 48% Se) and 0.36 from that at 220 cm⁻¹ (52% As and 48% Se). The polar vibrations' mean frequency, weighted by what each adds and taken over inverse squares, is 121 cm⁻¹. That leaves out those under 49 cm⁻¹, which together add only 0.05.", "The lowest optical vibration's kinetic energy is 64% Se and 36% As, and the highest one's 54% As and 46% Se.", "The lowest frequency is too near zero to tell whether the crystal would distort, since for such a vibration a real one under 20 cm⁻¹ can't be told from an imaginary one.", "The structure's symmetry forbids piezoelectricity.", "The remaining notes are on the crystal's structure and ground state.", "The crystal lies 21 meV per atom above another structure of this formula, a measured one (COD 9011471) in space group P2_1/c."]}, "run_times": {"this_property": ["r²SCAN+rVV10 finite-difference Γ-point phonons with their ground state (20 atoms, 36 k-points): 13 min on 16 vCPUs (AMD EPYC).", "r²SCAN DFPT permittivity and Born charges with their ground state (20 atoms, 36 k-points, further k-points of its own for the field's response): 2.0 min on 16 vCPUs (AMD EPYC).", "Together these used 3.9 vCPU-hours."]}}